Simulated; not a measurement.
{"formula": "Mn4GaGeC2", "space_group": "P-6m2", "property": "vacancy", "of": {"defect": "Mn vacancy", "site": ["Mn", "2g", 0, 0, 0.342], "charge": 0}, "method": {"name": "r²SCAN supercell, relaxed in a fixed cell", "program": "dft", "known_error": "In 25 pure metals the vacancy's energy was 0.3 eV from the measured one on average and up to 1.1 eV off; no alloy or metallic compound was checked, and of magnetic compounds only two oxides, whose O vacancies were 0.3 and 0.9 eV too high."}, "notes": ["It is in a ferrimagnetic supercell of 96 atoms that repeats every 10.2 Å.", "In the compound the chemical potential of Mn is at most its element's, and wherever it is lower, the vacancy costs less by as much.", "An element's sites are numbered in the order in which the structure lists them.", "The remaining notes are on the crystal's structure and ground state.", "r²SCAN can give a metal moments that are too large, or that the real one lacks, and can choose the wrong order."], "caution": "The crystal's structure or ground state is in some doubt; see the notes after the results.", "values": {"formation_energy_with_its_atom_put_in_its_element_eV": 1.57, "the_same_with_no_atom_moved_eV": 1.9, "element_as": "antiferromagnetic δ-Mn (space group Im-3m, lower in r²SCAN than its usual form)", "change_of_net_moment_muB": -2.4}, "structure": {"cell": {"a": 2.948, "c": 12.013}, "sites": [["Mn", "2g", 0, 0, 0.342], ["Mn", "2h", "1/3", "2/3", 0.1704], ["Ga", "1a", 0, 0, 0], ["Ge", "1d", "1/3", "2/3", 0.5], ["C", "2i", "2/3", "1/3", 0.2526]], "relaxed_in": "r²SCAN", "starting_structure": "a calculated one from the Open Quantum Materials Database"}, "ground_state": {"method": "r²SCAN", "program": "dft", "energy_above_hull_meV_per_atom": 54, "magnetic_order": "ferrimagnetic", "kind_of_order_is_decided_in_this_method": false}, "notes_on_the_results": {"notes": ["Of the sites that DFT relaxed, the cheapest is Mn1.", "Relaxing moves the nearest atoms: 3 C by 0.05 Å outwards.", "A learned potential (PET-OMat) gave DFT its first guesses, and found no other low minimum by pushing the atoms around this vacancy. Also relaxed: another Mn1, 0.05 eV higher (its largest move is Mn's 0.09 Å); Mn2, 0.51 eV higher (its largest move is Mn's 0.11 Å); another Mn2, 0.65 eV higher (its largest move is Mn's 0.12 Å). Part of that comparison is only on the relaxation's coarser k-points.", "The remaining notes are on the crystal's structure and ground state.", "The magnetic order is undecided, since the lowest states are too close to rank with confidence.", "In its magnetic order, a distortion shifts atoms by up to 0.03 Å, which is averaged out in the structure that is given."]}, "run_times": {"this_property": ["The learned potential PET-OMat, relaxations of a supercell with a vacancy (95 atoms, 4 defect positions): 66 s on 16 vCPUs (AMD EPYC).", "r²SCAN relaxation in a fixed cell, 5 runs (3×3×3 k-mesh, spin-polarised): from 1.7 min to 4.6 min (both of those: 95 atoms, 5 steps) on 16 vCPUs, summing to 17 min.", "r²SCAN single point, 7 runs (spin-polarised): from 22 s (8 atoms, 1,800 k-points) to 7.7 min (95 atoms, 150 k-points) on 16 vCPUs, summing to 21 min.", "r²SCAN single point (8 atoms, 324 k-points, spin-polarised): 25 s on 4 vCPUs (Intel Xeon).", "Together these used 11 vCPU-hours.", "Its runs, timed or not, include those on the perfect crystal, but not any shared ones behind its element's energy."]}}